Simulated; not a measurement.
{"formula": "Zr4CNS2", "space_group": "P-3m1", "property": "optical response and colour of a metal", "method": {"name": "r²SCAN", "program": "dft", "known_error": "In our tests on 21 metals, its reflectance near 633 nm missed the measured one by 4 percentage points in the median, but by 19 to 28 in copper, TiN and AuAl₂, and in an earlier test by 38 in VN."}, "notes": ["The spectrum is that of independent particles, without local fields or spin–orbit coupling. The free electrons' damping isn't calculated, but taken as 0.1 eV. The transitions between bands are smeared by 0.1 eV, and their lifetimes, which would smooth peaks and dips, are left out.", "A reflectance is a flat surface's at normal incidence, and the colour is that of its mirror reflection in daylight. They and ε are means over polarisations. The film is free-standing and has that mean ε, and the sunlight is AM1.5G. The sphere is far smaller than the wavelength, and a value for a range is a mean over photon energy.", "The lowest plasmon is taken as the first energy at which ε₁ rises through zero with an ε₂ under 2, or under 5 if that zero is sharp. The strongest peak of energy loss can lie far higher. Over 8 eV ε₁ often grazes zero, so the plasmon can be many eV wide, and another zero could have counted. Its energy hasn't been tested against measurement."], "values": {"unscreened_plasma_energy_of_free_electrons_eV": 4.2, "least_unscreened_plasma_energy_over_polarisations_eV": 2.91, "polarisation_of_plasmon_and_onset": "across c", "lowest_plasmon_eV": 19.92, "interband_onset_eV": null, "reflectance_percent": {"450 nm": 43, "550 nm": 50, "633 nm": 55, "650 nm": 56}, "permittivity_at_633_nm": {"ε1": -3.1, "ε2": 14}, "interband_ε2": {"0.5 eV": 36, "0.75 eV": 24, "1 eV": 24, "1.25 eV": 28, "1.5 eV": 20, "2 eV": 13, "3 eV": 10, "5 eV": 7.0}, "plasmonic_quality_−ε1/ε2_at_633_nm": 0.22, "colour_CIELAB": {"L*": 77, "a*": 0, "b*": 8, "C*": 8}, "sunlight_absorbed_by_an_opaque_piece_percent": 44, "daylight_through_a_10_nm_film_percent": 35, "width_of_hyperbolic_range_eV": 0.0, "absorption_of_a_small_sphere_in_water_um2_per_um3": {"400 to 700 nm": 23, "700 to 1350 nm": 5.5}, "mean_interband_ε2_from_800_to_2500_nm": 25}, "structure": {"cell": {"a": 3.42, "c": 12.049}, "sites": [["Zr", "2d", "1/3", "2/3", 0.1013], ["Zr", "2d", "1/3", "2/3", 0.4037], ["C", "1a", 0, 0, 0], ["N", "1b", 0, 0, 0.5], ["S", "2d", "1/3", "2/3", 0.7456]], "relaxed_in": "r²SCAN", "starting_structure": "a calculated one from the Open Quantum Materials Database"}, "ground_state": {"method": "r²SCAN", "program": "dft", "energy_above_hull_meV_per_atom": 42, "magnetic_order": "none"}, "notes_on_the_results": {"notes": ["The free electrons' plasma energy is 4.20 eV (4.7 across c and 2.9 along c). The plasmon is given for light polarised across c, where the crystal conducts best. That polarisation's ε₁ first rises through zero at 3.15 eV, but with an ε₂ of 5.7 that is too damped to count as a plasmon. The lowest zero that is sharp, or has little loss, is the plasmon at 19.92 eV.", "Up to 8 eV, the mean ε₂ of the transitions between bands has a local peak of 9.0 at 6.6 eV. For light polarised across c, the ε₂ of the transitions between bands is already over 1 at 0.3 eV, the lowest energy that is looked at, so no onset is given. A clear window, in which it stays under 1 just above the plasmon, is looked for only where the plasmon lies under 5 eV.", "At 633 nm, by axis, ε is −7.3 + 14i across c and 5.5 + 15i along c. Depending on the polarisation, it reflects 61% across c and 44% along c, a contrast of 16 points by the unrounded values.", "The absorption of a small sphere of it in water has no strong, clear peak between 0.5 and 5 eV. The sphere's plasmon needs ε₁ near −3.5 and a small ε₂.", "From 0.75 eV to 3.15 eV, ε₁ is negative for one polarisation and positive for another, and that is the widest of several such stretches. But to count as hyperbolic it has to be larger in size than ε₂ in both, and no such range is 0.05 eV wide. Within that stretch it comes nearest at 2.13 eV, where ε is −5.8 + 11i across c and 7.3 + 14i along c."]}, "run_times": {"this_property": ["r²SCAN single point with independent-particle optics (8 atoms, 676 k-points, 94 bands, k·p interpolation between the k-points): 65 s on 4 vCPUs (AMD EPYC)."]}}